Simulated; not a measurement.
{"reaction": "Y(MeCp)3 → Y(MeCp)2 + MeCp", "what": "Loss of MeCp from tris(methylcyclopentadienyl)yttrium as a radical, in the gas", "ligands": {"MeCp": "methylcyclopentadienyl"}, "about": "Each species is calculated as one uncharged molecule in vacuum, in its lowest form found, whatever its form in a real solid, liquid or vapour. Molecules are chosen to fill series, and some have never been made.", "series": ["Loss of MeCp from M(MeCp)3 as a radical, in the gas", "Loss of X from YX3 as a radical, in the gas"], "method": {"program": "The DFT code, in Gaussian basis sets, with all electrons and scalar relativity (X2C).", "structures": "Shapes, conformers and spins were searched with the learned potential OrbMol-v2. The lowest few of each spin were then relaxed in PBE0-D3(BJ), which also gave the harmonic vibrations. That used x2c-TZVPPall on C and H, and the energies' basis on other atoms.", "energies": "Single points on those structures, each with a search for lower electronic states, in x2c-TZVPPall (quadruple zeta from K on) with added diffuse functions, and with no counterpoise correction. Open shells are unrestricted, and so is a singlet where that lowers it. Each species has the spin that is lowest in ωB97M-V, which is the main method. ωB97M(2) is a double hybrid. Its second-order term can fail badly for a partly filled d shell, above all in the first row.", "CCSD(T)": "On restricted Hartree–Fock orbitals, in x2c-TZVPPall, plus MP2's change on going to x2c-QZVPPall with added diffuse functions. Hf to Hg instead have cc-pwCVTZ-PP and cc-pwCVQZ-PP, with core potentials. The valence is correlated, with any shells just under it, and the rest is frozen. It isn't extrapolated to a complete basis.", "thermal_terms": "An ideal gas at 1 bar, of rigid rotors with PBE0-D3(BJ)'s unscaled harmonic vibrations. The entropy of modes under about 100 cm⁻¹ is damped by Grimme's formula. Only one conformer counts, so entropies and free energies of floppy molecules are rough. All the methods share these terms, and the spin–orbit shift.", "charges_and_bond_orders": "Intrinsic charges and spin populations come from the DFT code's own form of intrinsic atomic orbitals, and bond orders are Wiberg–Mayer indices in similar orbitals.", "spin_orbit_coupling": "Its shift is that of self-consistent two-component PBE0, in a triple-zeta basis with spin–orbit core potentials on heavy atoms. A light degenerate radical has its first-order lowering instead, and a free F, Cl or Br atom has its hydride's shift plus that lowering (an atom's from the DFT code's built-in PBE atom)."}, "check_against_measurements": "This reaction counts as unchecked, as the check had too few cases like it. On 30 measured transition metals' bond enthalpies (nearly all to F, Cl or methyl, and none of them to Zr or Hf), ωB97M-V is off by a mean of 18 kJ/mol (4.8%), and passes the marks that were set beforehand.", "check_of_the_search": "Of 139 random reactions that were searched again, with 2.5 times the effort and other random starts, 0 of 263 species and 2 of 32 saddles came out over 4 kJ/mol lower. The largest fall in a barrier was 41 kJ/mol (13%). The reaction enthalpies moved by a mean of 0.1 kJ/mol (0.04%). That leaves out 1 whose repeat hadn't ended.", "doubts": ["Some of these results are doubtful; see the notes after them."], "products_less_reactants": {"enthalpy_at_298_K_kJ_per_mol": {"ωB97M-V": 397.6, "PBE0-D3(BJ)": 375.5, "r²SCAN-D4": 367.0, "ωB97M(2)": 393.2, "CCSD(T)": 397.0}, "agreement": "The 5 values agree on its sign. They span 31 kJ/mol, or 8% of ωB97M-V's.", "its_parts_kJ_per_mol": {"ωB97M-V electronic energy": 409.5, "spin–orbit shift": 0.0, "PBE0-D3(BJ) zero-point energy": -12.2, "heating to 298 K": 0.3}, "PBE0-D3(BJ)_entropy_at_298_K_J_per_mol_K": 212, "ωB97M-V_Gibbs_energy_at_1_bar_kJ_per_mol": {"298 K": 334, "500 K": 290, "700 K": 245}, "D3(BJ)_dispersion's_part_of_PBE0's_value_kJ_per_mol": 31.5}, "the_broken_bond_in_PBE0-D3(BJ)": {"ligand": "MeCp", "binds": "by 5 of its 5 possible donor atoms", "distances_Å": {"Y–C": [2.644, 2.645, 2.668, 2.686, 2.71]}, "sum_of_those_bonds'_orders": 0.98, "ligand's_intrinsic_charge_e": -0.41, "ligand's_Bader_charge_e": -0.64, "electronic_energy_to_part_the_unrelaxed_fragments_kJ_per_mol": 424, "their_relaxation_afterwards_kJ_per_mol": {"the rest": -20, "the ligand": -16}}, "ceilings_on_the_rate": {"method": "A rough ceiling, as no path was searched: the equilibrium constant, times the rate at which the two products would rejoin if every collision of hard spheres 5 Å across did so, and at most kT/h. A barrier to rejoining, a change of spin or the need to line up makes the real rate lower, perhaps by powers of ten. It's the forward rate alone, in the high-pressure limit, so a small molecule at a reactor's pressure can be far slower, and a surface far faster. The rates aren't checked against measurements, and an error of 10 kJ/mol changes one 8-fold at 300 °C. The methods share their entropies, whose error can be tenfold too, and isn't in the spread.", "200 °C": {"log10_of_the_rate_per_s": {"ωB97M-V": -22.9, "PBE0-D3(BJ)": -20.5, "r²SCAN-D4": -19.6, "ωB97M(2)": -22.5, "CCSD(T)": -22.9}, "spread_across_methods_in_powers_of_ten": 3.4, "in_ωB97M-V": {"set_by": "the products' parting", "ΔH_kJ_per_mol": 396, "log10_of_the_prefactor_of_exp(−ΔH/RT)_per_s": 20.8}}, "300 °C": {"log10_of_the_rate_per_s": {"ωB97M-V": -15.3, "PBE0-D3(BJ)": -13.2, "r²SCAN-D4": -12.5, "ωB97M(2)": -14.9, "CCSD(T)": -15.2}, "spread_across_methods_in_powers_of_ten": 2.8, "in_ωB97M-V": {"set_by": "the products' parting", "ΔH_kJ_per_mol": 395, "log10_of_the_prefactor_of_exp(−ΔH/RT)_per_s": 20.8}}, "400 °C": {"log10_of_the_rate_per_s": {"ωB97M-V": -9.9, "PBE0-D3(BJ)": -8.2, "r²SCAN-D4": -7.5, "ωB97M(2)": -9.5, "CCSD(T)": -9.8}, "spread_across_methods_in_powers_of_ten": 2.4, "in_ωB97M-V": {"set_by": "the products' parting", "ΔH_kJ_per_mol": 394, "log10_of_the_prefactor_of_exp(−ΔH/RT)_per_s": 20.7}}}, "species": [{"species": "Y(MeCp)3", "name": "tris(methylcyclopentadienyl)yttrium", "formula": "C18H21Y", "spin": "singlet", "starts_relaxed": {"by the learned potential": 40, "by DFT, until clearly higher": 2}, "in_PBE0-D3(BJ)": {"bonds_to_the_centre": [{"ligand": "MeCp", "count": 3, "binds": "by 5 of its 5 possible donor atoms", "distances_Å": {"Y–C": [2.645, 2.647, 2.667, 2.686, 2.708]}, "sum_of_those_bonds'_orders": 0.99, "ligand's_intrinsic_charge_e": -0.41}], "angles_degrees": {"MeCp–Y–MeCp": [120]}, "centre's_charge_e": {"intrinsic": 1.24, "Bader": 1.94}, "dipole_moment_D": 0.79, "highest_filled_level_eV": -5.45, "orbital_gap_eV": 4.28, "zero_point_energy_kJ_per_mol": 877.7, "entropy_at_298_K_J_per_mol_K": 585, "strongest_harmonic_infrared_bands_[cm⁻¹,km/mol]": [[280, 55], [333, 57], [786, 392], [861, 124], [3039, 102]], "atoms_Å": "Y 0.000 0.000 0.000; C -1.620 -0.413 -2.130; C -2.327 0.443 -1.265; C -3.621 0.150 -0.578; C -1.631 1.676 -1.240; C -0.500 1.570 -2.069; C -0.484 0.266 -2.609; H -1.893 -1.430 -2.364; H -4.471 0.452 -1.196; H -3.736 -0.916 -0.372; H -3.708 0.687 0.369; H -1.938 2.552 -0.689; H 0.225 2.345 -2.260; H 0.248 -0.128 -3.300; C 0.641 2.527 0.742; C 0.011 1.941 1.856; C -1.269 2.378 2.492; C 0.866 0.915 2.326; C 2.001 0.863 1.497; C 1.853 1.853 0.503; H 0.244 3.341 0.156; H -1.085 3.117 3.276; H -1.796 1.542 2.958; H -1.943 2.838 1.767; H 0.678 0.295 3.191; H 2.837 0.187 1.602; H 2.562 2.081 -0.280; C -0.942 -2.471 0.134; C -0.560 -2.180 1.466; C -1.477 -2.079 2.642; C 0.845 -2.101 1.486; C 1.327 -2.307 0.180; C 0.217 -2.554 -0.657; H -1.957 -2.623 -0.203; H -1.059 -1.447 3.427; H -2.451 -1.669 2.362; H -1.660 -3.063 3.083; H 1.447 -1.893 2.357; H 2.365 -2.316 -0.120; H 0.255 -2.768 -1.714"}}, {"species": "Y(MeCp)2", "name": "bis(methylcyclopentadienyl)yttrium", "formula": "C12H14Y", "spin": "doublet", "⟨S²⟩_in_ωB97M-V": 0.751, "starts_relaxed": {"by the learned potential": 32, "by DFT, until clearly higher": 4}, "in_PBE0-D3(BJ)": {"bonds_to_the_centre": [{"ligand": "MeCp", "count": 2, "binds": "by 5 of its 5 possible donor atoms", "distances_Å": {"Y–C": [2.606, 2.61, 2.614, 2.614, 2.638]}, "sum_of_those_bonds'_orders": 1.1, "ligand's_intrinsic_charge_e": -0.4}], "angles_degrees": {"MeCp–Y–MeCp": [137]}, "centre's_charge_e": {"intrinsic": 0.79, "Bader": 1.39}, "centre's_intrinsic_spin_population": 0.97, "dipole_moment_D": 0.31, "highest_filled_level_eV": -3.35, "orbital_gap_eV": 1.95, "zero_point_energy_kJ_per_mol": 584.4, "entropy_at_298_K_J_per_mol_K": 476, "strongest_harmonic_infrared_bands_[cm⁻¹,km/mol]": [[772, 62], [783, 192], [861, 60], [3043, 85], [3222, 81]], "atoms_Å": "Y 0.000 0.000 0.000; C 1.787 -1.892 0.251; C 0.558 -2.575 0.118; C -0.068 -3.481 1.127; C 0.081 -2.327 -1.188; C 1.021 -1.514 -1.859; C 2.079 -1.245 -0.969; H 2.410 -1.892 1.133; H 0.256 -4.513 0.971; H -1.157 -3.466 1.060; H 0.211 -3.204 2.145; H -0.830 -2.729 -1.608; H 0.943 -1.163 -2.878; H 2.961 -0.659 -1.181; C 0.135 1.629 2.040; C 0.135 0.339 2.614; C 1.226 -0.257 3.441; C -1.127 -0.237 2.349; C -1.910 0.697 1.636; C -1.127 1.851 1.443; H 0.951 2.336 2.089; H 1.126 0.046 4.487; H 1.201 -1.347 3.416; H 2.212 0.066 3.100; H -1.446 -1.219 2.666; H -2.929 0.552 1.309; H -1.436 2.753 0.933"}}, {"species": "MeCp", "name": "methylcyclopentadienyl radical", "formula": "C6H7", "smiles": "CC1=CC=C[CH]1", "spin": "doublet", "⟨S²⟩_in_ωB97M-V": 0.765}], "notes_on_the_results": {"doubts": ["The DFT code warned of Y(MeCp)2 in CCSD(T) (large singles), so that method's value is less sure."]}, "run_times": ["search over shapes, conformers and spins, with the learned potential OrbMol-v2, 3 runs (13 to 40 atoms): 31 to 248 s each on 4 vCPUs (AMD EPYC, Intel Xeon).", "PBE0-D3(BJ) relaxations and vibrations, in the DFT code, 2 runs (27 to 40 atoms): 605 to 1,027 s each on 16 vCPUs (AMD EPYC).", "single points in four functionals, with PBE0's charges and bond orders, in the DFT code, 2 runs (27 to 40 atoms): 266 to 356 s each on 16 vCPUs (AMD EPYC).", "PBE0-D3(BJ) relaxations and vibrations, in the DFT code (13 atoms): 57 s on 4 vCPUs (AMD EPYC).", "single points in four functionals, with PBE0's charges and bond orders, in the DFT code (13 atoms): 67 s on 4 vCPUs (AMD EPYC).", "PBE0 single points without and with spin–orbit coupling, in the DFT code (40 atoms): 23 s on 16 vCPUs (AMD EPYC).", "CCSD(T) in a triple-zeta basis, and MP2 in a quadruple-zeta one, in the DFT code, 2 runs (27 to 40 atoms): 215 to 512 s each on one H200.", "PBE0 single points without and with spin–orbit coupling, in the DFT code (27 atoms): 442 s on 8 vCPUs (AMD EPYC).", "PBE0 single points without and with spin–orbit coupling, in the DFT code (13 atoms): 19 s on 4 vCPUs (AMD EPYC).", "CCSD(T) in a triple-zeta basis, and MP2 in a quadruple-zeta one, in the DFT code (13 atoms): 118 s on 16 vCPUs (AMD EPYC).", "PBE0-D3(BJ) single points of the two unrelaxed fragments, in the DFT code (27 atoms): 17 s on 16 vCPUs (AMD EPYC)."]}